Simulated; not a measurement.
{"formula": "BaCa3Ag2", "space_group": "C2/m", "property": "Bader charges", "method": {"name": "r²SCAN, with Bader's analysis of the density", "program": "our DFT code", "known_error": "In our tests on over 100 crystals, our DFT code's and VASP's mean charges of an element differed by 0.01 e in the median, and by about 0.3 e at most, in perchlorates, where our DFT code's match a calculation with all the electrons."}, "notes": ["Sites are numbered by element in the order of the structure's list, and are given only where an element's atoms differ by 0.05 e or more.", "A Bader charge is not an oxidation state: in a salt it's usually smaller, and in an alloy it also counts how the atoms share the space.", "Our own script averages the atoms' charges, and gives any maximum of the density on a bond between two like atoms of a non-metal or metalloid to those atoms.", "Electrons between the atoms, as in an electride, count as an atom's unless the density has a maximum there."], "caution": "The crystal's structure or ground state is in some doubt; see the notes after the results.", "structure": {"cell": {"a": 19.294, "b": 4.161, "c": 10.972, "beta": 106.38}, "sites": [["Ba", "4i", 0.1138, 0, 0.1412], ["Ca", "4i", 0.037, 0, 0.6749], ["Ca", "4i", 0.3145, 0, 0.1317], ["Ca", "4i", 0.3376, 0, 0.5048], ["Ag", "4i", 0.2348, 0, 0.7036], ["Ag", "4i", 0.4714, 0, 0.114]], "relaxed_in": "r²SCAN", "starting_structure": "a calculated one from the Alexandria database"}, "values": {"mean_charges_e": {"Ba": 1.05, "Ca": 1.02, "Ag": -2.05}, "charges_of_unlike_sites_e": {"Ca1": 0.82, "Ca2": 1.06, "Ca3": 1.17, "Ag1": -2.44, "Ag2": -1.66}, "mean_basin_volumes_Å3": {"Ba": 33.0, "Ca": 24.5, "Ag": 52.4}}, "ground_state": {"method": "r²SCAN", "program": "our DFT code", "energy_above_hull_meV_per_atom": 57, "magnetic_order": "none"}, "notes_on_the_results": {"notes": ["The remaining notes are on the crystal's structure and ground state.", "The crystal's relaxation moved far from the starting structure."]}, "run_times": {"this_property": ["Our DFT code, r²SCAN single point with Bader charges (12 atoms, 240 k-points): 12 s on 16 vCPUs (AMD EPYC)."]}}